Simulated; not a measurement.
{"formula": "Sc4Ge2C", "space_group": "I4/mmm", "property": "electric field gradients and quadrupole couplings", "method": {"name": "r²SCAN", "program": "dft", "known_error": "In our tests on 74 crystals, 83 quadrupole couplings of various elements lay typically 10% from the measured ones, and within 25% four times in five, though small ones can be far off."}, "notes": ["The gradients are for atoms at rest. Vzz is the tensor's principal value of largest size. A coupling is the size of eQVzz/h, for the isotope's tabulated quadrupole moment Q (Stone, IAEA, INDC(NDS)-0833, 2021). A site's number counts its element's sites in the structure's order."], "caution": "Some of these results are doubtful; see the notes after them.", "values": {"sites": {"Sc1": {"Vzz_1e21_V_per_m2": -12.0, "asymmetry": 0.0, "Vzz_axis": "at right angles to c (towards a neighbouring C)", "isotope": "45Sc", "quadrupole_coupling_size_MHz": 63.9, "highest_NQR_line_MHz": 13.7}, "Sc2": {"Vzz_1e21_V_per_m2": -6.2, "asymmetry": 0.0, "Vzz_axis": "along c (towards a neighbouring C)", "isotope": "45Sc", "quadrupole_coupling_size_MHz": 33.0, "highest_NQR_line_MHz": 7.07}, "Ge": {"Vzz_1e21_V_per_m2": -5.45, "asymmetry": 0.0, "isotope": "73Ge", "quadrupole_coupling_size_MHz": 25.8, "highest_NQR_line_MHz": 4.31}, "C": {"Vzz_1e21_V_per_m2": 1.09, "asymmetry": 0.0}}}, "structure": {"cell": {"a": 4.329, "c": 14.18}, "sites": [["Sc", "4c", 0, 0.5, 0], ["Sc", "4e", 0, 0, 0.1638], ["Ge", "4e", 0, 0, 0.3605], ["C", "2a", 0, 0, 0]], "relaxed_in": "r²SCAN", "starting_structure": "a calculated one from the Open Quantum Materials Database"}, "ground_state": {"method": "r²SCAN", "program": "dft", "energy_above_hull_meV_per_atom": 0, "magnetic_order": "none"}, "notes_on_the_results": {"notes": ["At Ge and C, a coarser mesh of k-points may change the gradient by up to a quarter, or by 0.04 × 10²¹ V/m² where it is small."]}, "run_times": {"this_property": ["r²SCAN single point with electric field gradients (7 atoms, 3,087 k-points): 10 s on 16 vCPUs (AMD EPYC).", "r²SCAN single point with electric field gradients (7 atoms, 1,728 k-points): 20 s on 4 vCPUs (AMD EPYC).", "Together these used 4.0 vCPU-minutes."]}}